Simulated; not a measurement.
{"formula": "AuNp2I8", "space_group": "P-1", "property": "magnetic ground state among collinear orders", "method": {"name": "r²SCAN+rVV10", "program": "dft", "known_error": "On compounds of Ce, Yb and the actinides in our tests, it told rightly whether a magnet has a net moment or is an antiferromagnet in 29 of 41, and gave moments to 30 of 43 that have no magnetic order."}, "notes": ["The moments are spins alone, and a site's is that within a sphere whose radius is about 0.4 of its atom's shortest bond.", "A label such as I1 counts that element's sites, in the structure's order.", "The values with spin–orbit coupling rest on a further run, with no atom moved and the spins started along c. All the others leave it out. A small change in an actinide's spin doesn't show that the coupling matters little.", "The polarisation is averaged over about 0.1 eV.", "A partly filled 5f shell has several states in r²SCAN, and a calculation can end in one that is up to 0.1 eV per atom above the lowest, with another gap and another ranking of the magnetic orders.", "The moments on neptunium are the spins alone, without the orbital moment, which opposes the spin and is usually as large or larger. The real moments on neptunium, and their order, may be quite different, or they may vanish.", "Without a U, r²SCAN+rVV10 can turn an insulating oxide or halide with moments into a metal.", "r²SCAN+rVV10 can give a metal moments that are too large, or that the real one lacks, and can choose the wrong order."], "caution": "Some of these results are doubtful; see the notes after them.", "values": {"magnetic_order": "ferromagnetic", "kind_of_order_is_decided_in_this_method": false, "net_moment_μB_per_formula_unit": 7.0, "magnetisation_T": 0.18, "site_moments_μB": {"Np": 3.48, "I1": -0.04, "I2": -0.07, "I4": -0.07}, "spin_polarisation_at_fermi_level_percent": 100, "whole_band_gap_of_the_insulating_spin_eV": 2.35, "with_spin_orbit": {"sizes_of_spin_moments_μB": {"Np": 3.34}, "net_spin_moment_μB_per_formula_unit": 6.78}, "without_it_on_the_same_k_points": {"sizes_of_spin_moments_μB": {"Np": 3.48}, "net_spin_moment_μB_per_formula_unit": 7.0}, "list_of_orders": [{"order": "spins opposed in none of the Np–Np pairs at 4.56 Å, none at 4.57 Å, none at 7.10 Å and all at 7.18 Å", "energy_meV_per_magnetic_atom": -51}, {"order": "parallel spins", "energy_meV_per_magnetic_atom": 0}, {"order": "spins opposed in none of the Np–Np pairs at 4.56 Å, none at 4.57 Å, all at 7.10 Å and all at 7.18 Å", "energy_meV_per_magnetic_atom": 0.8}, {"order": "spins opposed in none of the Np–Np pairs at 4.56 Å, all at 4.57 Å, none at 7.10 Å and none at 7.18 Å", "energy_meV_per_magnetic_atom": 3.3}, {"order": "spins opposed in all of the Np–Np pairs at 4.56 Å, all at 4.57 Å, all at 7.10 Å and none at 7.18 Å", "energy_meV_per_magnetic_atom": 13.3}]}, "structure": {"cell": {"a": 7.653, "b": 7.455, "c": 9.609, "alpha": 104.16, "beta": 105.58, "gamma": 110.47}, "sites": [["Au", "1a", 0, 0, 0], ["Np", "2i", 0.1781, 0.9304, 0.3549], ["I", "2i", 0.0502, 0.8037, 0.6138], ["I", "2i", 0.1776, 0.4381, 0.8802], ["I", "2i", 0.3762, 0.0997, 0.1458], ["I", "2i", 0.4388, 0.6977, 0.3745]], "relaxed_in": "r²SCAN+rVV10", "starting_structure": "a guess, made by putting other elements into another crystal's structure, and relaxing or resizing it with learned potentials"}, "ground_state": {"method": "r²SCAN+rVV10", "program": "dft", "energy_above_hull_meV_per_atom": 57}, "notes_on_the_results": {"notes": ["By their coarse meshes of k-points, the list's energies can be several meV off.", "The crystal's relaxation moved far from the starting structure.", "The magnetic order is undecided, since the lowest states are too close to rank with confidence. One of them has opposed spins and no net moment, and the values are for another.", "This is the lowest state found from 21 collinear starts. The list's distances and energies, per Np, are from rougher runs with fewer k-points, on the structure relaxed from parallel spins. With the two compared states relaxed and with the full k-points, the best other state lies 0.2 meV per Np higher. The list leaves out further states, from +3.6 up.", "The rougher runs and the final ones disagree by far more than their k-points explain, so they probably reached different fillings of the orbitals. So the differences from parallel spins in the list aren't couplings of the spins, and the order is in doubt.", "It is a half-metal, with its gap in the minority spin. r²SCAN puts the filled 5f levels of neptunium too high and the empty ones too low, which can close a gap, and then makes its magnetic order and spin polarisation unreliable.", "Spin–orbit coupling takes the ground state's density of states at the Fermi level from 0.16 to 0.22 per eV per atom. The coupling's change in the states at the Fermi level is only rough, above all near a band's edge, since its tetrahedra aren't corrected for the bands' curvature."]}}